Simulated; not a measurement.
{"fragment": "Zn(iPr-amd)", "formula": "ZnC8H17N2", "abbreviations": {"iPr-amd": "N,N'-diisopropylacetamidinate, C8H17N2"}, "face": "Cu(111)", "about": "Part of a network of reactions for the thermal atomic layer deposition of Cu on itself. The slab was cut from the crystal at rev-vdW-DF2's lattice (a = 3.608 Å), and is 6.2 Å thick, with its lowest 50% of atoms held. In rev-vdW-DF2's tests of this slab with Cl, CO and an adatom, a finer k-mesh than the energies' moved an energy of adsorption by up to 0.02 eV (1.4%), a wider cell (where the site was the same) by 0.03 eV (2.2%), and more held layers by 0.04 eV (3.0%), where the percentages are of those energies' mean size.", "method": "Plane-wave PAW DFT. rev-vdW-DF2 made the structures and vibrations, from starts that learned potentials proposed, and r²SCAN+rVV10, optB88-vdW and RPBE are single points on those structures. optB88-vdW is close kin to rev-vdW-DF2, so their agreement shows little, and RPBE has no dispersion, so it binds large fragments too weakly. A star marks what is adsorbed. Each fragment is alone in its cell on a clean face, where a film that grows is crowded and rough. Energies are electronic, with no zero-point energy unless they say so. The slab is Cu100, with its lowest 50 atoms held, in a cell of 1.41 nm² by 25 Å, with a dipole correction. Its k-mesh is 2×2 shifted for structures and 3×3 shifted for energies, which are extrapolated from a Gaussian smearing of 0.2 eV. Each energy had a search for lower electronic states. rev-vdW-DF2's also tested for a magnet, and the other methods have spin only where it found one. Free molecules and solids were relaxed in rev-vdW-DF2 too, in cells and meshes of their own, and each method has one cutoff for them and the slab. Atoms count as bonded within 1.22 times the sum of their covalent radii plus 0.1 Å, and hollows of different stacking aren't told apart. Wavenumbers are with the slab held still, so by the reduced mass the stretch of a bond to one of its atoms is too low, by up to about half where that atom is much the lighter.", "search": "The learned potential PET-MAD relaxed 112 starts, which were made by docking it at random sites. It then tried 96 changes to the lowest. Another learned potential relaxed 144 more starts. DFT relaxed 4 of the proposed structures.", "known_errors": ["Against 9 binding energies of H, O and small molecules on Ru, Rh and Ir, derived from measurements, the mean absolute error was 0.33 eV (29% of the mean size) in rev-vdW-DF2, 0.49 (43%) in r²SCAN+rVV10, 0.33 (29%) in optB88-vdW and 0.29 (25%) in RPBE. In rev-vdW-DF2, all of them were too strong. RPBE's error is mostly that of NH₃ and two alkanes, which it binds too weakly or not at all. In rev-vdW-DF2, 7 differences between them of over 0.2 eV (0.61 on average) were 25% off, and 100% had the right sign. So rev-vdW-DF2 missed our pass mark (0.2 eV and 25%, with differences under 50% off and 85% right in sign). Trends between faces are barely tested. No measured case had a halogen, a precursor or a large ligand, or was on Mo or a compound.", "In all 26 whole reactions that were checked against tabulated enthalpies (of metal halides, carbonyls and RuO₄), all four methods put the way from the gaseous precursor to the film too far uphill, by a mean 1.6 to 1.9 eV a molecule (47% to 57% of the mean size). Their spread doesn't show this error, and how it's shared among the steps is unknown.", "A random 75 early fragments were searched again, about three times as hard and from another seed. In rev-vdW-DF2 that found a state over 0.1 eV lower (3% of a mean formation energy) in 6 of them, by at most 0.8 eV. The larger ones among them had had about 50 to 65 starts on PET-MAD, where later ones have 112."], "formation_energy_eV": {"reaction": "Zn(solid) + 8 CH4(g) + 2 NH3(g) → Zn(iPr-amd)* + 10.5 H2(g)", "rev-vdW-DF2": 5.65, "r²SCAN+rVV10": 6.32, "optB88-vdW": 5.37, "RPBE": 8.27, "range": "2.90 eV, 45% of their mean size (0.95 eV without RPBE)", "signs": "agree"}, "in_rev-vdW-DF2": {"bonded": "Zn to 3 Cu", "bonds_to_the_slab_Å": {"Zn1–Cu(s)": [2.47, 2.52, 2.55]}, "own_bonds_Å": {"Zn1–C6": 2.45, "C2–C6": 1.5, "Zn1–N7": 2.03, "C6–N7": 1.34, "N7–C8": 1.45, "C8–C10": 1.53, "C8–C14": 1.53, "Zn1–N18": 2.05, "C6–N18": 1.33, "N18–C19": 1.45, "C19–C21": 1.53, "C19–C25": 1.53}, "bader_charge_e": 0.16, "bader_charges_e": {"Zn1": 0.69, "C2": 0.01, "C6": 1.01, "N7": -1.17, "C8": 0.4, "C10": 0.01, "C14": 0.02, "N18": -1.17, "C19": 0.4, "C21": 0.01, "C25": 0.02}, "work_function_eV": {"clean": 5.04, "with_it": 4.19}, "d_band_centre_of_the_bonded_atoms_when_clean_eV": -2.45, "largest_move_of_a_slab_atom_Å": 0.03, "wavenumbers_cm-1": "17i 12 39 45 47 57 67 81 82 84 90 131 133 149 222 226 244 254 270 281 336 358 393 414 440 451 544 555 605 794 806 863 891 894 908 918 919 1006 1007 1050 1100 1108 1115 1143 1154 1207 1282 1284 1303 1308 1335 1336 1347 1354 1356 1412 1414 1417 1419 1419 1427 1428 1434 1439 1441 1458 1489 2867 2869 2889 2890 2899 2907 2961 2969 2973 2978 2979 3001 3003 3013 3014 3016 3054", "poses_and_their_eV_above_it_on_the_structures_mesh": [["Zn to 3 Cu", 0.0], ["Zn to 3 Cu", 0.02], ["Zn to 4 Cu; N to 1 Cu", 0.23]], "structure_Å": "Zn1 0.00 0.00 2.04; C2 -0.58 1.04 5.80; H3 -0.79 0.18 6.46; H4 -1.48 1.68 5.80; H5 0.25 1.61 6.23; C6 -0.29 0.56 4.41; N7 -1.12 -0.23 3.72; C8 -2.45 -0.61 4.16; H9 -2.47 -0.65 5.26; C10 -3.50 0.40 3.70; H11 -3.52 0.45 2.59; H12 -3.28 1.42 4.06; H13 -4.51 0.12 4.04; C14 -2.77 -2.01 3.63; H15 -2.74 -2.01 2.53; H16 -2.03 -2.75 3.98; H17 -3.77 -2.33 3.94; N18 0.81 0.87 3.71; C19 1.88 1.74 4.15; H20 1.98 1.69 5.26; C21 1.61 3.20 3.76; H22 1.52 3.28 2.67; H23 2.43 3.86 4.09; H24 0.67 3.56 4.20; C25 3.20 1.25 3.57; H26 3.16 1.27 2.46; H27 4.04 1.88 3.88; H28 3.41 0.21 3.87; Cu(s) 1.23 0.63 -0.01; Cu(s) -0.05 -1.57 0.03; Cu(s) -1.33 0.63 0.00"}, "run_times": ["a search for a fragment's poses with the learned potential PET-MAD (128 atoms): 1,191 s on 16 vCPUs (Intel Xeon).", "relaxations with a learned potential, and not DFT (128 atoms): 33 s on one shared H100.", "rev-vdW-DF2 relaxation of a slab, 5 runs (100 to 128 atoms): 52 to 1,261 s each on 16 vCPUs (AMD EPYC, Intel Xeon).", "rev-vdW-DF2 single point on a slab, with a search for lower electronic states, 3 runs (100 to 128 atoms): 39 to 1,707 s each on 16 vCPUs (AMD EPYC, Intel Xeon).", "r²SCAN+rVV10 single point on a slab, with a search for lower electronic states, 2 runs (100 to 128 atoms): 264 to 336 s each on 16 vCPUs (AMD EPYC).", "optB88-vdW single point on a slab, with a search for lower electronic states, 2 runs (100 to 128 atoms): 194 to 223 s each on 16 vCPUs (AMD EPYC, Intel Xeon).", "RPBE single point on a slab, with a search for lower electronic states, 2 runs (100 to 128 atoms): 118 to 121 s each on 16 vCPUs (AMD EPYC, Intel Xeon).", "rev-vdW-DF2 force constants of an adsorbate by finite differences in the DFT code, 5 runs (128 atoms): 1,609 to 7,124 s each on 16 vCPUs (AMD EPYC, Intel Xeon)."]}